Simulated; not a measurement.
{"property": "migration barrier of a dopant or an impurity", "host": "Pt", "host_structure": "fcc", "guest": "C", "defect": "interstitial C", "definition": "The highest point of the lowest path that was found on which the guest can travel without end in at least one direction, counted from the defect's lowest form (a form is a relaxed local minimum). As for diffusion in equilibrium, the path needn't pass through that form, though a guest that starts there has to get out of it first. The guest may take a host atom's site while that atom stays beside it (within 3.3 Å for the lowest form, unless the path has a lower one, and about 4.7 Å on the way). It leaves out the energy to form the defect, and any trapping at others.", "method": "Plane-wave PAW DFT in our DFT code, on the host's r²SCAN lattice, with the supercell fixed and all atoms free. Forms were relaxed from many starts and joined by climbing-image elastic bands, in r²SCAN at 420 eV, in 108 sites with 2×2×2 k-points. In all it took 12 relaxations and 10 bands in r²SCAN. r²SCAN's barrier is from single points on the deciding structures, at 520 eV with 4×4×4 k-points. It has no spin polarisation. There is no zero-point, thermal, spin–orbit or added dispersion term.", "known_errors": "r²SCAN missed 13 measured barriers of H, C, N and O in elemental metals by 0.18 eV on average (at worst 0.60 too high). No compound was checked. The search can miss a lower form or path. A second one, with other random starts and twice the effort, moved 3 of 97 barriers by over 0.1 eV. VASP, on the same structures, came within 0.02 eV of 18 r²SCAN barriers of closed-shell defects in hosts with a gap, on average, and 0.11 at worst.", "migration_barrier_eV": {"r2SCAN": 1.17}, "r2SCAN_barrier_is_for_travel": "in all three dimensions", "directions": {"about": "These are r²SCAN's as relaxed, and those by extent count from form A. Directions and planes are in the conventional cell, and stand for their equivalents, which together may span more dimensions than one path does. All but the lowest had a lighter search, and so are upper bounds.", "r2SCAN_barriers_by_extent_of_travel_eV": {"in all three dimensions": 1.16}}, "path": {"about": "Structures and energies here are r²SCAN's as relaxed, before the final single points, and energies count from form A. A letter stands for all of a form's copies by symmetry, and a hop may be taken either way. Up to five of the lowest forms are listed, with those on the path. Other atoms than those named may lie well off their sites.", "forms": {"A": {"r2SCAN_energy_eV": 0.0, "is": "C between the sites. Nearest to the guest are 4 Pt at 1.91 Å."}, "B": {"r2SCAN_energy_eV": 0.31, "is": "C between the sites. Nearest to the guest are 6 Pt at 2.05 Å."}}, "hops": [{"hop": 1, "between": ["A", "B"], "largest_moves": "C by 1.7 Å", "r2SCAN_energies_along_it_eV": [0.0, 0.32, 1.16, 0.63, 0.31], "is_the_highest": true}], "a_sequence_of_hops_that_repeats": [1, 1], "at_the_highest_saddle": "Nearest to the guest are 3 Pt at 1.87 Å."}, "r2SCAN_as_relaxed_by_sites_in_the_supercell_eV": {"108": 1.17}, "structures": {"about": "The cells are the host's r²SCAN ones. The atoms are those within 4.5 Å of the guest, in Å from it, as r²SCAN relaxed them. The saddle needn't lie beside the lowest form.", "space_group": "Fm-3m (225)", "conventional_cell_ang": [[3.94, 0.0, 0.0], [0.0, 3.94, 0.0], [0.0, 0.0, 3.94]], "supercell_ang": [[0.0, 0.0, 11.82], [11.82, 0.0, 0.0], [0.0, 11.82, 0.0]], "lowest_form": ["C 0.00 0.00 0.00", "Pt -1.11 -1.10 -1.10", "Pt -1.11 1.10 1.10", "Pt 1.10 1.10 -1.10", "Pt 1.10 -1.10 1.10", "Pt 2.96 0.99 0.99", "Pt 2.96 -0.99 -0.99", "Pt 0.98 2.97 0.99", "Pt 0.98 -0.99 -2.97", "Pt 0.98 0.99 2.97", "Pt 0.98 -2.97 -0.99", "Pt -1.00 2.97 -0.99", "Pt -1.00 0.99 -2.97", "Pt -1.00 -0.99 2.97", "Pt -1.00 -2.97 0.99", "Pt -2.98 0.99 -0.99", "Pt -2.98 -0.99 0.99", "Pt 2.99 -1.00 3.00", "Pt 2.99 3.00 -1.00", "Pt 2.99 1.00 -3.00", "Pt 2.99 -3.01 1.00", "Pt -1.01 3.00 3.00", "Pt -1.01 -3.00 -3.00", "Pt 0.99 3.00 -3.00", "Pt 0.99 -3.00 3.00", "Pt -3.01 -1.00 -3.00", "Pt -3.01 3.00 1.00", "Pt -3.01 1.00 3.00", "Pt -3.01 -3.00 -1.00"], "highest_saddle": ["C 0.00 0.00 0.00", "Pt -1.70 0.56 0.56", "Pt 0.56 -1.70 0.56", "Pt 0.56 0.56 -1.70", "Pt 0.46 0.45 2.45", "Pt 0.46 2.46 0.45", "Pt 2.46 0.46 0.45", "Pt -1.50 -1.50 -1.50", "Pt -1.52 -1.53 2.44", "Pt -1.52 2.45 -1.53", "Pt 2.45 -1.53 -1.53", "Pt -1.55 2.47 2.47", "Pt 2.47 -1.55 2.47", "Pt 2.47 2.47 -1.55", "Pt -3.51 -1.52 0.47", "Pt -1.52 -3.51 0.47", "Pt -3.51 0.47 -1.52", "Pt -1.52 0.47 -3.51", "Pt 0.47 -3.51 -1.52", "Pt 0.47 -1.52 -3.51", "Pt 2.43 2.43 2.43", "Pt -3.56 0.47 2.48", "Pt -3.56 2.48 0.47", "Pt 0.47 -3.56 2.48", "Pt 0.47 2.48 -3.56", "Pt 2.48 -3.56 0.47", "Pt 2.48 0.47 -3.56"]}, "warnings_in_any_run_including_those_set_aside": {"cutoff_below_recommended": "The cutoff of 420 eV is below the recommended 500 eV.", "neb_end_point": "The last end point is at least 0.095 eV higher than another geometry on the same side of the energy maximum, so the barrier from this end point is underestimated."}, "run_times": ["a stretch of the search, which is many r²SCAN relaxations and elastic bands, in our DFT code, 2 runs (109 atoms): 5,441 to 7,497 s each on 16 vCPUs (AMD EPYC).", "r²SCAN single point, at the higher cutoff and on the finer mesh, in our DFT code, 2 runs (109 atoms): 594 to 723 s each on 16 vCPUs (AMD EPYC)."]}